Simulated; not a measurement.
{"formula": "Zr6PtSi2", "space_group": "P-62m", "property": "optical response and colour of a metal", "method": {"name": "r²SCAN", "program": "dft", "known_error": "In our tests on 21 metals, its reflectance near 633 nm missed the measured one by 4 percentage points in the median, but by 19 to 28 in copper, TiN and AuAl₂, and in an earlier test by 38 in VN."}, "notes": ["The spectrum is that of independent particles, without local fields or spin–orbit coupling. The free electrons' damping isn't calculated, but taken as 0.1 eV. The transitions between bands are smeared by 0.1 eV, and their lifetimes, which would smooth peaks and dips, are left out.", "A reflectance is a flat surface's at normal incidence, and the colour is that of its mirror reflection in daylight. They and ε are means over polarisations. The film is free-standing and has that mean ε, and the sunlight is AM1.5G. The sphere is far smaller than the wavelength, and a value for a range is a mean over photon energy.", "The lowest plasmon is taken as the first energy at which ε₁ rises through zero with an ε₂ under 2, or under 5 if that zero is sharp. The strongest peak of energy loss can lie far higher. Over 8 eV ε₁ often grazes zero, so the plasmon can be many eV wide, and another zero could have counted. Its energy hasn't been tested against measurement."], "structure": {"cell": {"a": 7.583, "c": 3.623}, "sites": [["Zr", "3f", 0.4122, 0, 0], ["Zr", "3g", 0.7361, 0, 0.5], ["Pt", "1a", 0, 0, 0], ["Si", "2d", "1/3", "2/3", 0.5]], "relaxed_in": "r²SCAN", "starting_structure": "a calculated one from the Alexandria database"}, "values": {"unscreened_plasma_energy_of_free_electrons_eV": 3.08, "least_unscreened_plasma_energy_over_polarisations_eV": 2.14, "polarisation_of_plasmon_and_onset": "along c", "lowest_plasmon_eV": 16.26, "interband_onset_eV": null, "reflectance_percent": {"450 nm": 52, "550 nm": 56, "633 nm": 59, "650 nm": 59}, "permittivity_at_633_nm": {"ε1": -2.6, "ε2": 24}, "interband_ε2": {"0.5 eV": 83, "0.75 eV": 42, "1 eV": 30, "1.25 eV": 30, "1.5 eV": 28, "2 eV": 21, "3 eV": 13, "5 eV": 10}, "plasmonic_quality_−ε1/ε2_at_633_nm": 0.11, "colour_CIELAB": {"L*": 79, "a*": -1, "b*": 4, "C*": 4}, "sunlight_absorbed_by_an_opaque_piece_percent": 42, "daylight_through_a_10_nm_film_percent": 22, "width_of_hyperbolic_range_eV": 0.0, "absorption_of_a_small_sphere_in_water_um2_per_um3": {"400 to 700 nm": 15, "700 to 1350 nm": 4.8}, "mean_interband_ε2_from_800_to_2500_nm": 38}, "ground_state": {"method": "r²SCAN", "program": "dft", "energy_above_hull_meV_per_atom": 78, "magnetic_order": "none"}, "notes_on_the_results": {"notes": ["The free electrons' plasma energy is 3.08 eV (2.1 across c and 4.4 along c). The plasmon is given for light polarised along c, where the crystal conducts best. That polarisation's ε₁ first rises through zero at 1.31 eV, but with an ε₂ of 27 that is too damped to count as a plasmon. The lowest zero that is sharp, or has little loss, is the plasmon at 16.26 eV.", "For light polarised along c, the ε₂ of the transitions between bands is already over 1 at 0.3 eV, the lowest energy that is looked at, so no onset is given. A clear window, in which it stays under 1 just above the plasmon, is looked for only where the plasmon lies under 5 eV.", "At 633 nm, by axis, ε is 1.6 + 23i across c and −11 + 24i along c. Depending on the polarisation, it reflects 55% across c and 66% along c, a contrast of 11 points.", "The absorption of a small sphere of it in water has no strong, clear peak between 0.5 and 5 eV, but rises to 52 μm² per μm³ by 5 eV. The sphere's plasmon needs ε₁ near −3.5 and a small ε₂.", "From 1.70 eV to 2.64 eV, ε₁ is negative for one polarisation and positive for another, and that is the widest of several such stretches. But to count as hyperbolic it has to be larger in size than ε₂ in both, and no such range is 0.05 eV wide. Within that stretch it comes nearest at 1.85 eV, where ε is 3.9 + 24i across c and −5.7 + 31i along c."]}, "run_times": {"this_property": ["r²SCAN single point with independent-particle optics (9 atoms, 432 k-points, 139 bands, k·p interpolation between the k-points): 1.7 min on 4 vCPUs (AMD EPYC)."]}}